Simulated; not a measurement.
{"formula": "Ca2NpN3", "space_group": "C2/m", "property": "plasma frequency and Fermi velocity", "method": {"name": "r²SCAN", "program": "The DFT code and BoltzTraP2 26.3.1", "known_error": "In our tests on 28 metals, its plasma frequencies missed the measured ones by 13% in the median and were mostly too high, most of all in the magnets Fe and FeSn, at 1.7 and 2.6 times the measured."}, "notes": ["BoltzTraP2 interpolated the bands from 913 irreducible k-points. The sums over the Fermi surface are at 300 K, without spin–orbit coupling. The plasma frequency is Drude's, unscreened. All electrons are taken to have one mean free path λ, which isn't calculated. Correlations that make electrons heavier are left out.", "In reality an actinide's 5f bands are much changed by spin–orbit coupling and by correlation, which are left out, so these figures are only a rough guide wherever those bands reach the Fermi level.", "These are the figures of the magnetic order that is given, and can change much with that order.", "The remaining notes are on the crystal's structure and ground state.", "A partly filled 5f shell has several states in r²SCAN, and a calculation can end in one that is up to 0.1 eV per atom above the lowest, with another gap and another ranking of the magnetic orders. In our tests, r²SCAN's volumes for metals with moments on uranium, plutonium or americium ran from 6% too small to 15% too large.", "The ground state's moments on neptunium are the spins alone, without the orbital moments that spin–orbit coupling brings. The real moments on neptunium, and their order, may be quite different, and in many such metals they vanish.", "DFT can miss strong correlation in the 5f bands of neptunium, so the real states at the Fermi level may be quite different.", "r²SCAN can give a metal moments that are too large, or that the real one lacks, and can choose the wrong order."], "caution": "Some of these results are doubtful; see the notes after them.", "structure": {"cell": {"a": 6.027, "b": 10.442, "c": 5.998, "beta": 109.67}, "sites": [["Ca", "2a", 0, 0, 0], ["Ca", "2d", 0, 0.5, 0.5], ["Ca", "4g", 0, 0.3359, 0], ["Np", "4h", 0, 0.1669, 0.5], ["N", "4i", 0.213, 0, 0.7215], ["N", "8j", 0.2454, 0.1812, 0.284]], "relaxed_in": "r²SCAN", "starting_structure": "a guess, made by putting other elements into another crystal's structure, and relaxing or resizing it with learned potentials"}, "values": {"plasma_frequency_eV": 0.45, "rms_fermi_velocity_1e5_m_per_s": 1.13, "resistivity_times_mean_free_path_1e-16_ohm_m2": 287, "lowest_plasma_frequency_eV": 0.24, "highest_plasma_frequency_eV": 0.52, "resistivity_times_mean_free_path_along_best_axis_1e-16_ohm_m2": 210, "resistivity_times_mean_free_path_along_worst_axis_1e-16_ohm_m2": 909, "spin_polarisation_of_current_percent": 100}, "ground_state": {"method": "r²SCAN", "program": "dft", "energy_above_hull_meV_per_atom": 0, "magnetic_order": "ferromagnetic", "kind_of_order_is_decided_in_this_method": false}, "notes_on_the_results": {"notes": ["The plasma frequency is 0.52 eV along a, 0.52 along b and 0.24 normal to the ab plane, with a root mean square of 0.45.", "The resistivity times λ is 210 × 10⁻¹⁶ Ω m² along b, 217 along a and 909 normal to the ab plane, with a harmonic mean of 287.", "The mean plasma frequency is 0.45 eV for the majority spin and 0.00 eV for the minority spin, which add in squares. In these sums the two spins have 0.09 and 0.00 states per eV and atom. With one relaxation time, the current's spin polarisation is 100%, in favour of the majority spin.", "In this method it has few carriers, whose number rests on a slight overlap of the bands, so these figures are only rough.", "The remaining notes are on the crystal's structure and ground state.", "The magnetic order is undecided, since the lowest states are too close to rank with confidence.", "The ground state's bands, in r²SCAN, touch or overlap only slightly, and that functional can close a real gap.", "Spin–orbit coupling takes the ground state's density of states at the Fermi level from 0.11 to 0.14 per eV per atom."]}, "run_times": {"this_property": ["r²SCAN single point with band energies, 6 runs (12 atoms, 640 k-points, spin-polarised): from 2.1 min (bands at 320 k-points) to 3.5 min (bands at 456 k-points) on 16 vCPUs (Intel Xeon), summing to 15 min.", "BoltzTraP2, band interpolation and Boltzmann transport, 3 runs (12 atoms, 4 bands): from 3 s (150 irreducible k-points) to 5 s (913 irreducible k-points) on 4 vCPUs (Intel Xeon), summing to 11 s.", "Together these used 3.9 vCPU-hours."]}}